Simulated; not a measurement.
{"material": "amorphous Si₄O₅N₂", "defect": "O vacancy", "method": "These results are calculated by density functional theory, in the hybrid HSE06 unless a key names another functional. The film is modelled by 6 periodic cells, with no surface, which were chosen from 32 for a low energy, a wide gap and few dangling bonds. First learned NEP potentials quenched them from the melt at about 4 K/ps and a chosen density, with springs against gas molecules, and the learned PET-MAD-S 1.6 annealed those. r²SCAN then aged each by keeping whichever of over 100 local disturbances lowered it, and r²SCAN+rVV10 relaxed it to zero stress. Plain r²SCAN then relaxed its atoms once more. Each site is a random O atom of a cell. The film only relaxes about the defect, and isn't melted or annealed with it. The search can move the defect by a bond or more, and to another place at each charge. Our plane-wave PAW DFT code relaxed each charge at fixed volume and spin, first in r²SCAN (500 eV) from distorted starts and from the neighbouring charges' structures, and then in HSE06 (450 eV) from the best of those, at the k-point (¼, ¼, ¼), with Γ too for the band edges. Spin–orbit coupling and zero-point motion are left out. Charged cells have Kumagai and Oba's correction, and vertical levels that of Gake et al., both in our own code, with the film's dielectric constants from perturbation theory in r²SCAN, at Γ in one to three of its cells. A carrier that is trapped away from the defect gets a point charge of its own, even in a neutral cell. With a distant carrier the correction is rough, and can be off by more than the error stated below.", "known_error": "In our tests, mostly on vacancies, H and main-group guests in oxides and nitrides, a site's thermodynamic level in HSE06 moved by 0.05 eV in VASP at the same structures (root mean square), by 0.2 in a cell four times as large, and by 0.2 with 60% more starts, which moved a mean of six sites by 0.1. Most hardly moved, and a few by 1 eV or more. Those starts moved HSE06's vertical levels by 0.4 eV, and formation energies in both HSE06 and r²SCAN by 0.2, apart from two sites in Si₃N₄. Where we compared them, HSE06's gaps of such cells lay from about 1.5 eV under measured ones (SiO₂ and AlN) to about 1 over (Nb₂O₅), so whether a level near an edge is in a real film's gap isn't settled.", "check_against_measurements": "We found no measured level of an identified defect in an amorphous nitride. In HSE06, eleven vertical levels in amorphous oxides were 0.9 eV from measured absorption, photoemission and detrapping energies (root mean square), which misses our bar of 0.6, though an absorption also has the attraction that these leave out. The error in a change was 1.2 eV, against 2.1 for predicting none. HSE06's thermodynamic levels in two silicate glasses failed against redox potentials in melts: under 80% of pairs were in order, and changes were worse than predicting none. A melt compensates each charge and these cells don't, and the errors follow the defect's charge, by about 1 eV for each unit.", "warnings": ["Some of these results are doubtful; see the notes after them."], "definitions": "A level is the Fermi level at which two relaxed charges are equal in energy, whatever barrier lies between them. A vertical level keeps the atoms of its first charge, and has no attraction between electron and hole. Each method's edges are its own highest filled and lowest empty levels of the same cell with nothing added. They can be tail states, and they and the film's own traps can lie on the miscoordinated atoms that a fast quench leaves. U is the level at which a charge gains an electron less that at which it loses one. It is given only at sites where every carrier is on or beside the defect, so its mean needn't be the difference of the mean levels. A carrier counts as spread if under about half of it lies in a sphere of 15 atoms' volume. So small a cell can't hold a shallow, hydrogen-like state. A state with no unpaired electron is spin-restricted. Each method has its own state of each charge, which is the lowest that it found, except that one with a spread carrier has to be 0.7 eV lower to count, and one with a carrier trapped elsewhere 0.5 eV. Charges that weren't tried can be lower, as the film itself can trap further carriers. A bond is any contact within 0.45 Å of the covalent radii's sum that no third atom bridges at over 80°. But two cations, or two anions, that have two N or O neighbours in common count as bonded only if they share a filled orbital near the gap. Formation energies have the Fermi level at the method's own valence edge, and exchange atoms with O₂ molecules. They leave out what the glass itself gained, where undoing the defect shows a gain. That as first relaxed is of the vacancy where it was made, with no search. An atom's spin or share is that in its Voronoi cell. Where a state lists contacts between the film's cations, two that have an N or O neighbour in common appear only if they share a filled orbital near the gap. A real bond can be missing from that list.", "charges_tried": ["+2", "+1", "0", "−1", "−2"], "site": "5 of 6", "place_angstrom": [7.49, 5.68, 11.44], "bonds_of_the_O_that_was_there_in_r2scan": "Si at 1.65, Si at 1.67 Å", "the_host_cells_atoms_by_number_of_bonds_in_r2scan": {"N": {"2": 1, "3": 19}, "O": {"2": 49, "3": 1}, "Si": {"4": 40}}, "structure_before_relaxing_made_from_the_r2scan_host": {"lattice_angstrom": [[11.436, -0.091, 0.064], [-0.092, 11.406, 0.148], [0.065, 0.148, 11.152]], "positions_angstrom": {"N1": [10.45, 8.49, 7.92], "N2": [9.74, 11.21, 1.17], "N3": [2.96, 6.52, 1.05], "N4": [5.6, 7.33, 1.32], "N5": [2.16, 5.39, 9.82], "N6": [3.51, 3.82, 0.92], "N7": [4.33, 5.38, 3.16], "N8": [11.22, 1.05, 9.98], "N9": [2.45, 9.31, 1.1], "N10": [0.33, 5.61, 5.06], "N11": [7.03, 7.51, 9.93], "N12": [4.31, 1.19, 1.29], "N13": [8.2, 6.93, 7.5], "N14": [7.2, 0.73, 1.1], "N15": [5.28, 9.98, 1.99], "N16": [6.26, 11.31, 6.02], "N17": [2.19, 2.65, 9.19], "N18": [9.1, 6.66, 4.91], "N19": [1.09, 6.95, 7.54], "N20": [9.8, 6.37, 9.81], "O21": [4.19, 5.6, 5.84], "O22": [6.23, 3.07, 0.58], "O23": [2.22, 8.06, 9.94], "O24": [4.86, 5.73, 10.52], "O25": [0.94, 4.33, 7.57], "O26": [7.29, 8.11, 3.23], "O27": [6.69, 2.39, 7.07], "O28": [11.41, 8.08, 5.4], "O29": [8.11, 5.45, 2.86], "O30": [5.93, 6.0, 7.82], "O31": [3.61, 6.83, 8.09], "O32": [10.62, 11.05, 7.28], "O33": [7.74, 1.95, 4.75], "O34": [1.38, 9.65, 6.94], "O35": [5.77, 0.77, 3.4], "O36": [5.89, 3.79, 4.95], "O37": [8.21, 4.31, 6.11], "O38": [3.22, 10.98, 3.24], "O39": [0.96, 0.05, 1.4], "O40": [11.27, 3.72, 9.96], "O41": [10.38, 4.05, 3.48], "O42": [2.35, 0.18, 10.29], "O43": [8.47, 3.08, 1.95], "O44": [10.83, 7.11, 2.96], "O45": [11.01, 2.24, 1.1], "O46": [3.73, 8.16, 3.11], "O47": [1.71, 4.38, 3.02], "O48": [0.44, 7.33, 0.61], "O49": [10.23, 5.76, 7.17], "O50": [0.22, 10.03, 10.8], "O51": [4.71, 2.51, 9.94], "O52": [1.6, 0.58, 7.84], "O53": [6.08, 8.7, 7.55], "O54": [3.87, 2.71, 3.37], "O55": [4.31, 1.54, 7.54], "O56": [10.2, 5.16, 1.26], "O57": [7.99, 11.05, 3.52], "O58": [0.58, 2.87, 4.9], "O59": [8.27, 10.01, 7.29], "O60": [7.67, 9.54, 1.24], "O61": [1.11, 0.33, 5.26], "O62": [4.05, 4.14, 7.96], "O63": [9.16, 7.47, 0.86], "O64": [9.38, 10.39, 9.61], "O65": [6.46, 6.28, 4.73], "O66": [6.15, 11.28, 8.44], "O67": [10.83, 0.9, 3.4], "O68": [8.9, 2.52, 10.7], "O69": [1.83, 1.58, 3.05], "Si70": [0.71, 1.43, 4.19], "Si71": [5.82, 1.01, 7.18], "Si72": [3.29, 4.06, 2.65], "Si73": [7.16, 3.13, 5.7], "Si74": [1.98, 7.77, 0.42], "Si75": [6.14, 6.56, 11.08], "Si76": [6.46, 8.71, 1.93], "Si77": [10.53, 6.76, 1.38], "Si78": [0.43, 4.24, 4.03], "Si79": [8.2, 10.95, 1.85], "Si80": [5.21, 5.24, 4.64], "Si81": [10.77, 6.86, 4.54], "Si82": [9.67, 10.0, 8.05], "Si83": [0.43, 5.59, 6.76], "Si84": [7.76, 6.69, 3.84], "Si85": [3.83, 2.69, 8.61], "Si86": [10.4, 10.98, 10.72], "Si87": [9.7, 7.01, 8.34], "Si88": [2.21, 6.85, 8.86], "Si89": [10.54, 2.49, 10.7], "Si90": [0.77, 11.15, 6.87], "Si91": [4.67, 2.62, 0.38], "Si92": [5.69, 0.29, 1.81], "Si93": [3.62, 9.64, 2.38], "Si94": [8.71, 5.83, 6.33], "Si95": [0.4, 8.38, 6.9], "Si96": [3.38, 1.22, 2.77], "Si97": [1.27, 4.06, 9.17], "Si98": [7.68, 2.35, 0.74], "Si99": [6.68, 10.19, 7.3], "Si100": [4.44, 5.62, 7.44], "Si101": [7.05, 0.5, 4.37], "Si102": [8.53, 6.79, 10.74], "Si103": [6.75, 7.35, 8.24], "Si104": [4.18, 6.84, 2.22], "Si105": [1.48, 10.52, 0.4], "Si106": [1.43, 1.13, 9.33], "Si107": [9.27, 4.42, 2.36], "Si108": [3.35, 5.38, 11.11], "Si109": [11.04, 0.76, 1.8]}}, "gap_in_hse06_ev": 5.08, "gap_in_r2scan_ev": 4.14, "levels": [{"charges": "+2/+1", "above_valence_edge_in_hse06_ev": 1.03, "below_conduction_edge_in_hse06_ev": 4.06, "above_valence_edge_in_r2scan_ev": 0.29}, {"charges": "+1/0", "above_valence_edge_in_hse06_ev": 1.25, "below_conduction_edge_in_hse06_ev": 3.84, "above_valence_edge_in_r2scan_ev": 0.67}, {"charges": "0/−1", "above_valence_edge_in_hse06_ev": 4.51, "below_conduction_edge_in_hse06_ev": 0.58, "above_valence_edge_in_r2scan_ev": 3.73}, {"charges": "−1/−2", "above_valence_edge_in_hse06_ev": 3.32, "below_conduction_edge_in_hse06_ev": 1.77, "above_valence_edge_in_r2scan_ev": 2.55}, {"charges": "0/−2", "above_valence_edge_in_hse06_ev": 3.91, "below_conduction_edge_in_hse06_ev": 1.17, "above_valence_edge_in_r2scan_ev": 3.14}], "vertical_levels": [{"from_charge": "+2", "to_charge": "+1", "above_valence_edge_in_hse06_ev": 3.23, "below_conduction_edge_in_hse06_ev": 1.86}, {"from_charge": "+1", "to_charge": "+2", "above_valence_edge_in_hse06_ev": -1.1, "below_conduction_edge_in_hse06_ev": 6.18, "notes_on_hse06": ["Here it lies within the valence band."]}, {"from_charge": "+1", "to_charge": "0", "above_valence_edge_in_hse06_ev": 2.82, "below_conduction_edge_in_hse06_ev": 2.26}, {"from_charge": "0", "to_charge": "+1", "above_valence_edge_in_hse06_ev": -0.04, "below_conduction_edge_in_hse06_ev": 5.12, "notes_on_hse06": ["Here it lies within the valence band."]}, {"from_charge": "−1", "to_charge": "0", "above_valence_edge_in_hse06_ev": 2.6, "below_conduction_edge_in_hse06_ev": 2.49}, {"from_charge": "−1", "to_charge": "−2", "above_valence_edge_in_hse06_ev": 6.21, "below_conduction_edge_in_hse06_ev": -1.12, "notes_on_hse06": ["Here it lies within the conduction band."]}, {"from_charge": "−2", "to_charge": "−1", "above_valence_edge_in_hse06_ev": 1.0, "below_conduction_edge_in_hse06_ev": 4.08}], "u_by_charge_in_hse06_ev": {"+1": 0.22, "0": 3.26, "−1": -1.19}, "neutral_formation_energy_as_first_relaxed_in_hse06_ev": 5.49, "neutral_formation_energy_as_first_relaxed_in_r2scan_ev": 5.63, "states_in_hse06": [{"charge": "+2", "unpaired_electrons": 0, "lowest_of_the_charges_tried_at_fermi_levels": "below 1.03 eV", "formation_energy_in_hse06_ev": 3.22, "formation_energy_in_r2scan_ev": 4.68, "correction_included_in_hse06_ev": 1.27, "unpaired_electrons_tried_in_either_method": [0], "starts": {"HSE06": 1, "r²SCAN": 10}, "largest_force_ev_per_angstrom": 0.012, "relaxed_positions_of_atoms_that_moved_over_0.15_angstrom": {"N1": [10.46, 8.52, 7.77], "N11": [7.09, 7.32, 10.05], "N20": [9.9, 6.66, 9.78], "O29": [8.12, 5.53, 2.72], "O53": [6.15, 8.67, 7.73], "Si75": [5.82, 6.89, 11.04], "Si87": [9.77, 7.04, 8.22], "Si102": [8.73, 7.29, 10.64]}}, {"charge": "+1", "unpaired_electrons": 1, "carriers": "on or beside the defect", "lowest_of_the_charges_tried_at_fermi_levels": "above 1.03 eV and below 1.25 eV", "formation_energy_in_hse06_ev": 4.24, "formation_energy_in_r2scan_ev": 4.97, "correction_included_in_hse06_ev": 0.29, "atoms_with_most_spin": [{"atom": "Si75", "spin": 0.33, "from_where_the_vacancy_was_made_angstrom": 1.7, "bonds": "O at 1.61, N at 1.69, N at 1.71 Å"}, {"atom": "Si102", "spin": 0.24, "from_where_the_vacancy_was_made_angstrom": 1.8, "bonds": "N at 1.61, O at 1.64, N at 1.78 Å"}, {"atom": "N11", "spin": 0.18, "from_where_the_vacancy_was_made_angstrom": 2.4, "bonds": "Si at 1.71, Si at 1.78, Si at 1.78 Å"}], "unpaired_electrons_tried_in_either_method": [1], "starts": {"HSE06": 1, "r²SCAN": 14}, "largest_force_ev_per_angstrom": 0.033, "relaxed_positions_of_atoms_that_moved_over_0.15_angstrom": {"Si102": [8.53, 6.98, 10.72]}}, {"charge": "0", "unpaired_electrons": 0, "carriers": "on or beside the defect", "lowest_of_the_charges_tried_at_fermi_levels": "above 1.25 eV and below 3.91 eV", "formation_energy_in_hse06_ev": 5.49, "formation_energy_in_r2scan_ev": 5.63, "shortest_new_or_shortened_unbridged_contacts_between_the_films_cations": ["Si75–Si102 at 2.23 Å"], "unpaired_electrons_tried_in_either_method": [0, 2], "starts": {"HSE06": 1, "r²SCAN": 21}, "largest_force_ev_per_angstrom": 0.038, "relaxed_positions_of_atoms_that_moved_over_0.15_angstrom": {"N20": [9.65, 6.31, 9.83]}}, {"charge": "−1", "unpaired_electrons": 1, "carriers": "on or beside the defect", "formation_energy_in_hse06_ev": 10.0, "formation_energy_in_r2scan_ev": 9.36, "correction_included_in_hse06_ev": 0.39, "shortest_new_or_shortened_unbridged_contacts_between_the_films_cations": ["Si75–Si102 at 2.40 Å"], "atoms_with_most_spin": [{"atom": "Si102", "spin": 0.5, "from_where_the_vacancy_was_made_angstrom": 1.2, "bonds": "N at 1.65, O at 1.74, Si at 2.40 Å"}], "unpaired_electrons_tried_in_either_method": [1], "starts": {"HSE06": 1, "r²SCAN": 19}, "largest_force_ev_per_angstrom": 0.014, "relaxed_positions_of_atoms_that_moved_over_0.15_angstrom": {"N1": [10.28, 8.46, 8.09], "N11": [6.27, 7.89, 9.55], "N13": [8.05, 6.92, 7.53], "N19": [0.96, 6.92, 7.67], "N20": [9.55, 6.26, 9.91], "O21": [4.02, 5.54, 5.68], "O28": [11.28, 8.05, 5.57], "O30": [5.82, 5.99, 7.48], "O31": [3.5, 6.8, 7.95], "O34": [1.23, 9.6, 7.09], "O44": [10.94, 7.13, 3.09], "O49": [10.1, 5.77, 7.26], "O53": [6.0, 8.69, 7.0], "O56": [10.48, 5.1, 1.44], "O63": [9.16, 7.23, 1.09], "O66": [5.98, 11.18, 8.32], "O69": [1.92, 1.5, 3.15], "Si75": [6.19, 6.85, 10.81], "Si77": [10.63, 6.73, 1.52], "Si82": [9.54, 9.99, 8.14], "Si83": [0.29, 5.58, 6.86], "Si87": [9.44, 6.99, 8.51], "Si95": [0.23, 8.34, 7.07], "Si99": [6.58, 10.17, 7.14], "Si100": [4.3, 5.59, 7.27], "Si102": [8.48, 6.23, 11.17], "Si103": [6.47, 7.42, 8.0]}}, {"charge": "−2", "unpaired_electrons": 0, "carriers": "on or beside the defect", "lowest_of_the_charges_tried_at_fermi_levels": "above 3.91 eV", "formation_energy_in_hse06_ev": 13.32, "formation_energy_in_r2scan_ev": 11.91, "correction_included_in_hse06_ev": 1.05, "O_atoms_that_moved_over_1.2_angstrom_and_may_have_moved_the_defect": 3, "shortest_new_or_shortened_unbridged_contacts_between_the_films_cations": ["Si75–Si102 at 2.22 Å", "Si71–Si96 at 2.57 Å"], "unpaired_electrons_tried_in_either_method": [0], "starts": {"HSE06": 1, "r²SCAN": 26}, "largest_force_ev_per_angstrom": 0.036, "relaxed_positions_of_atoms_that_moved_over_0.15_angstrom": {"N1": [9.96, 8.43, 8.05], "N2": [9.99, 11.27, 1.31], "N9": [2.59, 9.41, 1.13], "N12": [4.52, 1.07, 0.94], "N13": [7.98, 6.68, 7.45], "N14": [7.34, 0.73, 1.07], "N16": [6.8, 10.65, 5.58], "N18": [9.01, 6.43, 4.9], "N19": [0.78, 7.05, 7.71], "N20": [9.54, 6.13, 9.82], "O22": [6.32, 3.12, 0.44], "O27": [6.14, 2.09, 6.65], "O28": [11.09, 8.05, 5.56], "O29": [8.15, 5.45, 2.7], "O30": [5.67, 5.95, 7.92], "O31": [3.31, 6.84, 7.87], "O32": [10.05, 11.06, 7.79], "O34": [0.79, 9.79, 7.11], "O36": [5.89, 3.72, 4.67], "O37": [7.98, 4.1, 6.17], "O38": [3.44, 10.9, 3.46], "O39": [1.32, 0.4, 1.29], "O42": [2.4, 0.16, 10.03], "O45": [11.06, 2.38, 1.01], "O47": [1.71, 4.21, 3.06], "O48": [0.48, 7.45, 0.74], "O49": [10.07, 5.63, 7.18], "O50": [0.41, 10.11, 10.96], "O51": [4.72, 2.74, 9.78], "O52": [1.18, 0.78, 7.72], "O53": [5.93, 8.51, 7.31], "O54": [3.74, 2.48, 3.38], "O55": [3.77, 1.65, 7.45], "O57": [8.31, 11.13, 3.41], "O58": [0.6, 2.97, 5.1], "O59": [7.64, 10.11, 8.16], "O61": [-0.12, 0.41, 5.49], "O62": [3.76, 4.2, 7.86], "O64": [9.38, 10.19, 10.09], "O65": [6.41, 6.21, 4.59], "O66": [5.15, 11.03, 7.52], "O67": [11.4, 1.25, 3.28], "O69": [2.26, 1.0, 4.73], "Si70": [0.74, 1.43, 4.62], "Si71": [4.91, 0.97, 6.49], "Si72": [3.29, 3.85, 2.62], "Si73": [6.99, 2.92, 5.56], "Si79": [8.38, 11.0, 1.81], "Si82": [9.18, 9.91, 8.5], "Si85": [3.67, 2.77, 8.58], "Si86": [10.54, 10.96, 10.88], "Si87": [9.4, 6.82, 8.38], "Si88": [2.06, 6.89, 8.89], "Si90": [0.08, 11.24, 7.09], "Si91": [4.74, 2.54, 0.27], "Si93": [3.78, 9.67, 2.45], "Si94": [8.55, 5.61, 6.31], "Si95": [-0.04, 8.43, 7.08], "Si96": [3.82, 0.95, 4.16], "Si99": [6.41, 10.08, 7.05], "Si100": [4.24, 5.63, 7.34], "Si101": [7.26, 0.31, 4.29], "Si102": [8.38, 6.73, 10.8], "Si103": [6.56, 7.28, 8.16], "Si105": [1.72, 10.68, 0.38], "Si109": [11.31, 0.95, 1.74]}}], "notes_on_the_results": {"warnings": ["HSE06 often shares a hole between two O in silica, as at five of our six sites of Al there, where spin resonance finds it on one."]}}